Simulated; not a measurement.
{"material": "amorphous Sn₇Se₇₄S₁₉", "family": "selector and phase-change alloys", "design": {"base": "Se", "second": "Sn", "second_percent": 7, "third": "S", "third_percent": 19, "fourth": null, "fourth_percent": 0}, "nominal_atomic_percent": {"S": 19.0, "Se": 74.0, "Sn": 7.0}, "method": "One cell of this glass, which learned potentials quenched from the melt and DFT then relaxed. One cell's values scatter about the glass's. The melts were cooled under a load, which was chosen to bring six trial glasses near their measured densities. So fast a quench leaves more disorder than a real glass has, and the composition may really crystallise or unmix. VASP then calculated the cells in r²SCAN+rVV10 at one k-point, without spin. A cell counts as relaxed if no force is over 0.15 eV/Å. A learned potential proposes how the ions follow a strain or a field, and directions in which it slides are pinned. That can leave one cell's modulus a fifth too high. The moduli are Voigt's averages, an upper bound. Neighbours are counted within 0.4 Å of the sum of their covalent radii but not across four-membered rings, and their means are over the atoms. The mean bond length averages each kind of bond's median. The formation energy is from the elements' crystals and molecules, whose runs had their own cutoff and k-meshes, with no correction. The electrons' responses are plain r²SCAN's. The spectrum is of independent electrons on a finer mesh, with the empty bands raised by HSE06's shift. Tauc's line is fitted where α is 100,000 to 400,000 per cm. The index is at 1550 nm, from that spectrum alone. The index leaves out the defects' absorption, below the Tauc gap or under 0.25 eV in r²SCAN. A nearly gapless cell's index can be a fifth from the others'.", "check_against_measurements": {"summary": "Against measurements on chalcogenide films and glasses, this method's mean error, and its root-mean-square error in a change, were: density 3% low and 4% (32 cases, and 1 with no value); Young's modulus 14% low and 20% (32 cases); index 7% high and 11% (18 cases); dielectric constant κ 4% high and 24% (8 cases, and 2 with no value); Tauc gap 22% low and 29% (27 cases). Over amorphous materials of all sorts, they were 1% high and 2% for 50 bond lengths, and 1% high and 13% for 53 coordination numbers. Between like materials the Tauc gap did no better than predicting no change. There were too few cases to judge dielectric constant κ. No formation energy or thermal conductivity was compared.", "properties": {"density": {"bar": "met", "least_change_taken_as_resolved": "10%"}, "Young's modulus": {"bar": "missed, with an error in a change of 20%, against a bar of 13% and 44% for predicting no change", "least_change_taken_as_resolved": "22%"}, "refractive index": {"bar": "missed, with an error in a change of 11%, against a bar of 3.5% and 22% for predicting no change", "least_change_taken_as_resolved": "13%"}, "mean bond length": {"bar": "missed, with an error in a change of 2.7% among films, against a bar of 2% and 22% for predicting no change", "least_change_taken_as_resolved": "4%"}, "mean coordination number": {"bar": "missed, with an error in a change of 13% (15% among films), against a bar of 10% and 69% for predicting no change", "least_change_taken_as_resolved": "17%"}}, "failed": {"Tauc gap, between like materials": "an error in a change of 29%, against a bar of 9% and 24% for predicting no change"}}, "atoms_in_the_cell": {"S": 19, "Se": 74, "Sn": 7}, "density_g_per_cm3": 4.065, "youngs_modulus_gpa": 12.552, "mean_coordination": 2.18, "mean_bond_length_angstrom": 2.372, "formation_energy_ev_per_atom": 0.017, "bulk_modulus_gpa": 12.293, "shear_modulus_gpa": 4.719, "failures": [], "structure_from_the_learned_potential": {"cubic_cell_side_angstrom": 14.454, "positions_angstrom": {"S": [[1.947, 3.185, 11.419], [1.721, 6.54, 4.072], [3.934, 8.696, 10.983], [8.992, 1.455, 7.709], [11.875, 5.485, 4.199], [1.621, 0.163, 10.406], [6.372, 13.571, 12.505], [2.419, 10.13, 10.977], [8.22, 4.637, 4.483], [8.054, 4.504, 8.139], [5.385, 5.66, 14.108], [7.505, 5.581, 2.885], [2.931, 4.961, 11.115], [4.435, 13.885, 11.989], [2.348, 7.161, 7.983], [14.264, 13.457, 0.446], [12.475, 7.461, 1.04], [12.512, 11.314, 10.312], [8.161, 7.924, 7.559]], "Se": [[4.043, 8.36, 7.263], [10.74, 2.629, 7.12], [9.194, 7.096, 2.282], [4.531, 10.366, 4.596], [13.678, 12.415, 11.789], [10.368, 10.384, 3.048], [1.597, 1.663, 4.527], [10.3, 10.604, 13.791], [11.939, 9.265, 6.657], [3.283, 13.424, 13.866], [2.411, 2.449, 13.388], [6.341, 1.337, 4.109], [1.082, 11.736, 5.353], [8.103, 7.95, 12.607], [1.89, 9.719, 2.354], [11.864, 4.911, 9.788], [4.226, 4.426, 5.379], [6.877, 6.792, 11.052], [9.399, 2.878, 3.766], [9.491, 0.271, 13.659], [0.113, 9.583, 13.426], [5.075, 12.214, 3.213], [9.264, 4.467, 14.1], [2.609, 7.924, 1.135], [5.662, 14.052, 8.696], [2.375, 0.883, 2.451], [5.857, 11.405, 1.183], [4.573, 0.502, 5.376], [9.892, 8.825, 10.492], [5.13, 9.28, 9.294], [3.735, 12.56, 8.44], [6.55, 2.619, 11.578], [4.88, 1.424, 7.521], [1.106, 3.145, 7.783], [10.097, 3.79, 12.006], [0.593, 8.962, 11.17], [9.527, 13.916, 3.601], [1.99, 14.032, 8.261], [12.209, 13.56, 1.225], [6.738, 6.186, 7.652], [12.649, 10.754, 2.761], [13.304, 3.939, 13.103], [6.637, 7.333, 0.204], [4.517, 4.313, 9.698], [1.247, 13.281, 2.134], [6.755, 11.411, 12.104], [10.21, 14.172, 11.538], [5.227, 2.854, 2.698], [0.616, 11.092, 7.583], [1.19, 8.569, 4.506], [0.726, 4.648, 1.826], [14.216, 8.961, 7.542], [8.118, 13.303, 5.422], [13.383, 6.03, 8.161], [13.78, 1.951, 3.997], [11.308, 1.158, 0.418], [6.181, 10.478, 6.234], [13.913, 4.399, 6.638], [0.053, 5.855, 12.45], [12.648, 0.464, 5.377], [9.463, 13.778, 7.26], [11.167, 4.134, 2.71], [7.899, 11.463, 10.067], [12.017, 2.704, 9.124], [7.85, 8.818, 5.62], [11.644, 11.527, 6.74], [0.269, 2.941, 0.266], [3.92, 11.218, 14.28], [9.199, 12.202, 2.082], [10.394, 7.314, 4.199], [5.656, 1.73, 0.675], [3.973, 6.448, 4.276], [11.764, 7.651, 11.25], [13.941, 0.112, 10.82]], "Sn": [[0.313, 6.875, 0.371], [8.018, 4.5, 10.617], [12.069, 8.826, 13.512], [13.088, 12.415, 4.735], [6.808, 3.643, 13.895], [10.251, 11.458, 11.302], [3.049, 4.836, 7.653]]}}, "structure_relaxed_by_dft": {"cubic_cell_side_angstrom": 14.383, "positions_angstrom": {"S": [[3.236, 2.728, 11.487], [1.335, 6.26, 3.956], [3.95, 9.192, 10.735], [8.704, 1.69, 7.765], [11.969, 4.845, 4.572], [1.275, 0.31, 10.268], [6.158, 13.837, 12.019], [2.201, 10.368, 10.713], [7.912, 4.144, 4.948], [8.69, 5.444, 8.477], [5.228, 5.558, 14.316], [7.487, 5.321, 3.451], [3.896, 4.708, 11.182], [4.189, 13.557, 11.564], [2.357, 7.138, 8.136], [13.996, 13.282, 0.353], [12.575, 7.114, 0.973], [12.382, 11.059, 10.149], [8.343, 8.565, 6.98]], "Se": [[3.84, 8.354, 7.069], [10.608, 2.59, 7.172], [9.291, 6.958, 3.424], [4.113, 10.321, 4.294], [13.538, 12.151, 11.632], [10.315, 10.071, 3.244], [1.639, 1.631, 4.183], [10.417, 10.391, 13.712], [11.806, 9.336, 6.457], [3.114, 13.173, 13.469], [3.105, 2.386, 13.58], [6.333, 1.073, 3.719], [0.938, 11.66, 5.19], [7.231, 8.436, 13.392], [1.58, 9.463, 2.261], [11.793, 4.544, 10.009], [4.034, 4.324, 5.426], [6.44, 7.326, 11.562], [9.256, 2.475, 4.13], [9.442, 0.307, 13.369], [0.069, 9.271, 13.301], [4.727, 12.062, 2.813], [9.128, 4.99, 0.428], [2.617, 7.735, 1.166], [5.4, 13.855, 8.337], [2.379, 0.671, 2.165], [5.432, 10.98, 0.875], [4.477, 0.352, 4.95], [9.938, 8.433, 10.218], [4.962, 9.628, 8.891], [3.331, 12.551, 8.2], [7.733, 3.491, 11.326], [4.832, 1.314, 7.077], [1.315, 3.299, 8.403], [10.368, 5.799, 12.944], [0.654, 8.874, 11.012], [9.549, 13.546, 3.702], [1.681, 14.158, 8.113], [12.02, 13.759, 1.234], [7.133, 6.806, 7.815], [12.456, 10.803, 2.662], [13.809, 3.688, 12.395], [6.187, 7.191, 0.919], [5.185, 4.343, 9.437], [1.108, 13.057, 1.944], [6.931, 11.782, 12.306], [10.177, 13.915, 11.297], [5.397, 2.75, 2.325], [0.509, 11.043, 7.448], [0.866, 8.307, 4.385], [0.751, 4.348, 1.481], [14.011, 8.913, 7.447], [7.995, 13.272, 5.539], [13.104, 5.847, 8.32], [13.736, 1.939, 3.696], [11.247, 1.305, 0.087], [5.774, 10.608, 5.905], [14.058, 4.238, 6.999], [0.609, 5.671, 12.061], [12.639, 0.551, 5.224], [9.048, 13.886, 7.513], [10.885, 3.758, 3.044], [7.801, 11.059, 10.241], [11.919, 2.415, 9.128], [7.417, 9.028, 5.081], [11.437, 11.592, 6.721], [0.571, 2.681, 14.239], [3.465, 10.898, 13.957], [8.913, 11.751, 2.374], [10.423, 6.412, 5.287], [6.045, 1.761, 0.264], [3.598, 6.167, 4.078], [12.017, 7.565, 10.815], [13.56, 14.358, 10.748]], "Sn": [[0.445, 6.677, 0.103], [8.616, 5.999, 10.927], [11.897, 8.342, 13.33], [12.867, 12.384, 4.702], [7.066, 3.956, 13.69], [10.188, 11.249, 11.274], [3.241, 4.894, 7.816]]}}, "run_times": ["melt and quench on a learned NEP in LAMMPS, and an anneal on PET-MAD-S 1.6, 6 runs (100 atoms): 796 to 1,321 s each on 4 vCPUs (AMD EPYC, Intel Xeon).", "r²SCAN+rVV10 relaxation in VASP, 6 runs (100 atoms): 1,317 to 3,665 s each on 16 vCPUs (AMD EPYC, Intel Xeon).", "r²SCAN response to a field in VASP, 4 runs (100 atoms): 1,843 to 4,158 s each on 16 vCPUs (AMD EPYC, Intel Xeon).", "r²SCAN+rVV10 force constants in VASP, 4 runs (100 atoms): 521 to 1,025 s each on 16 vCPUs (AMD EPYC, Intel Xeon).", "r²SCAN+rVV10 elastic constants in VASP, 6 runs (100 atoms): 988 to 2,553 s each on 16 vCPUs (AMD EPYC, Intel Xeon).", "HSE06 levels in VASP, 4 runs (100 atoms): 239 to 290 s each on 16 vCPUs (AMD EPYC).", "r²SCAN optical spectrum in VASP, 4 runs (100 atoms): 475 to 911 s each on 16 vCPUs (AMD EPYC, Intel Xeon)."]}